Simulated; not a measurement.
{"formula": "La2BiO2", "space_group": "I4/mmm", "property": "core-level shift in X-ray photoemission", "of": {"line": "La 3d", "reference": "fcc lanthanum, in space group 225"}, "method": {"name": "r²SCAN without spin–orbit coupling, with a core electron lifted to the Fermi level on one atom in a supercell of 45 atoms, and the valence electrons relaxed (ΔSCF). Our own script subtracts the reference crystal's result", "program": "VASP 6.6.1", "known_error": "We have set no line of La against a measurement, and it may miss by more than other elements' did. In our tests on 43 lines of metals it missed the measured shifts by 0.3 eV on average, and Pd's and Pt's in intermetallics were about 0.6 too high."}, "notes": ["A real line of La is often split, since a hole can change the filling of the f shell or couple to it, and this gives only one energy for it. The shell needn't screen the hole here as it does in the reference, which can itself shift the line by 1 eV or more. In our tests, a second code's shift was 0.7 eV lower than VASP's for La in LaN, and 1.2 for Ce in CeO₂.", "A positive shift is a higher binding energy than the reference's. The initial-state part is from the level's depth in the ground state, and the screening part is positive where the hole is screened less well than in the reference. Satellites, vibrations and surfaces are left out.", "The level's depth is from the crystal's own cell, and the screening part from two runs of the supercell with the same settings, with the hole and without. There the hole's atom is a species of its own, and the others may have softer PAW files.", "The reference was calculated at its structure as relaxed in r²SCAN."], "values": {"binding_energy_shift_eV": 0.51, "initial_state_part_eV": -0.87, "screening_part_eV": 1.38, "counted_from": "the Fermi level", "reference_counted_from": "the Fermi level"}, "structure": {"cell": {"a": 4.077, "c": 14.239}, "sites": [["La", "4e", 0, 0, 0.3353], ["Bi", "2a", 0, 0, 0], ["O", "4d", 0, 0.5, 0.25]], "relaxed_in": "r²SCAN", "starting_structure": "a calculated one from the Materials Project"}, "ground_state": {"method": "r²SCAN", "program": "our DFT code", "energy_above_hull_meV_per_atom": 0, "magnetic_order": "none"}, "notes_on_the_results": {"notes": ["Only the shift is given, since we have no measured line of the reference to set a scale."]}, "run_times": {"this_property": ["VASP, r²SCAN ground state with its core levels, 2 runs: 25 s (1 atom, 18×18×18 k-mesh) and 58 s (5 atoms, 800 k-points) on 16 vCPUs.", "VASP, r²SCAN ΔSCF core-level binding energy from a ground state and a core-hole run, 2 runs (3×3×3 k-mesh): 32 min (27 atoms) and 85 min (45 atoms) on 16 vCPUs (AMD EPYC).", "Together these used 31 vCPU-hours.", "Its runs, timed or not, include those on its reference."]}}